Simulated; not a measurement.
{"formula": "Ti3Zn2Al", "space_group": "P4/mmm", "property": "plasma frequency and Fermi velocity", "method": {"name": "r²SCAN", "program": "The DFT code and BoltzTraP2 26.3.1", "known_error": "In our tests on 28 metals, its plasma frequencies missed the measured ones by 13% in the median and were mostly too high, most of all in the magnets Fe and FeSn, at 1.7 and 2.6 times the measured."}, "notes": ["BoltzTraP2 interpolated the bands from 1758 irreducible k-points. The sums over the Fermi surface are at 300 K, without spin–orbit coupling, averaged over magnetic domains. The plasma frequency is Drude's, unscreened. All electrons are taken to have one mean free path λ, which isn't calculated. Correlations that make electrons heavier are left out.", "These are the figures of the magnetic order that is given, and can change much with that order.", "The remaining notes are on the crystal's structure and ground state.", "r²SCAN can give a metal moments that are too large, or that the real one lacks, and can choose the wrong order."], "caution": "The crystal's structure or ground state is in some doubt; see the notes after the results.", "values": {"plasma_frequency_eV": 2.58, "rms_fermi_velocity_1e5_m_per_s": 3.13, "resistivity_times_mean_free_path_1e-16_ohm_m2": 26.0, "lowest_plasma_frequency_eV": 2.57, "highest_plasma_frequency_eV": 2.58, "resistivity_times_mean_free_path_along_best_axis_1e-16_ohm_m2": 25.5, "resistivity_times_mean_free_path_along_worst_axis_1e-16_ohm_m2": 27.1}, "structure": {"cell": {"a": 2.799, "c": 11.959}, "sites": [["Ti", "1a", 0, 0, 0], ["Ti", "2g", 0, 0, 0.3267], ["Zn", "2h", 0.5, 0.5, 0.1636], ["Al", "1d", 0.5, 0.5, 0.5]], "relaxed_in": "r²SCAN", "starting_structure": "a calculated one from the Open Quantum Materials Database"}, "ground_state": {"method": "r²SCAN", "program": "dft", "energy_above_hull_meV_per_atom": 1, "magnetic_order": "antiferromagnetic", "kind_of_order_is_decided_in_this_method": false}, "notes_on_the_results": {"notes": ["The plasma frequency is 2.58 eV in the ab plane and 2.57 along c, with a root mean square of 2.58. On their own k-mesh, these sums have 0.40 states per eV and atom at the Fermi level.", "The resistivity times λ is 25.5 × 10⁻¹⁶ Ω m² in the ab plane and 27.1 along c, with a harmonic mean of 26.0.", "The remaining notes are on the crystal's structure and ground state.", "The magnetic order is undecided, since the lowest states are too close to rank with confidence.", "In its magnetic order, a distortion strains the crystal by up to 0.4% and shifts atoms by up to 0.02 Å, which is averaged out in the structure that is given."]}, "run_times": {"this_property": ["r²SCAN single point with band energies, 13 runs (24 atoms, 512 k-points, spin-polarised): from 59 s (bands at 48 k-points) to 2.9 min (bands at 320 k-points) on 16 vCPUs (AMD EPYC), summing to 28 min.", "BoltzTraP2, band interpolation and Boltzmann transport, 5 runs (24 atoms, 28 bands): from 5 s (48 irreducible k-points) to 30 s (1,758 irreducible k-points) on 4 vCPUs (AMD EPYC), summing to 55 s.", "Together these used 7.6 vCPU-hours."]}}